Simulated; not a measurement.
{"step": "SiBrCl3* → SiBrCl2* + Cl*", "face": "TiSi(210)", "about": "Part of a network of reactions for the thermal atomic layer deposition of TiSi on itself. The slab was cut from the crystal at rev-vdW-DF2's lattice (a = 6.520, b = 3.632, c = 4.994 Å), and is 8.2 Å thick, with its lowest 56% of atoms held and Si outermost. In rev-vdW-DF2 it had the lowest surface energy of 38 endings of 9 low-index faces that aren't polar, each in its smallest cell, at chemical potentials midway between those of the film's equilibria with its two neighbouring solids. In rev-vdW-DF2's tests of this slab with Cl, CO and an adatom, a finer k-mesh than the energies' moved an energy of adsorption by up to 0.005 eV (0.3%), a wider cell (where the site was the same) by 0.006 eV (0.4%), and more held layers by 0.03 eV (1.6%), where the percentages are of those energies' mean size.", "method": "Plane-wave PAW DFT in our DFT code. rev-vdW-DF2 made the structures and vibrations, from starts that learned potentials proposed, and r²SCAN+rVV10, optB88-vdW and RPBE are single points on those structures. optB88-vdW is close kin to rev-vdW-DF2, so their agreement shows little, and RPBE has no dispersion, so it binds large fragments too weakly. A star marks what is adsorbed. Each fragment is alone in its cell on a clean face, where a film that grows is crowded and rough. Energies are electronic, with no zero-point energy unless they say so. The slab is Ti32Si32, with its lowest 36 atoms held, in a cell of 0.97 nm² by 27.5 Å, with a dipole correction. Its k-mesh is 2×2 shifted for structures and 3×3 shifted for energies, which are extrapolated from a Gaussian smearing of 0.2 eV. Each energy had a search for lower electronic states. rev-vdW-DF2's also tested for a magnet, and the other methods have spin only where it found one. Wavenumbers are with the slab held still, so by the reduced mass the stretch of a bond to one of its atoms is too low, by up to about half where that atom is much the lighter. Reactants and products are each at their lowest found, and apart, from runs that aren't among those timed here. For a metal complex that any cycle doses, a whole silane, H2, O2, O3 and N2O, that is only among the forms in which it lands from the gas. Free molecules and solids were relaxed in rev-vdW-DF2 too, in cells and meshes of their own, and each method has one cutoff for them and the slab. Atoms count as bonded within 1.22 times the sum of their covalent radii plus 0.1 Å, and hollows of different stacking aren't told apart.", "search": "The learned potential PET-MAD began 18 scans and 40 guesses with the bonds half made, and refined the lowest, which it also tried at 24 other places. Another learned potential climbed from 32 copies of the lowest tops. DFT tried 3 of the lowest paths, and a lower one may exist. Moves between sites and conformers are taken to be faster than the step. One calculator jumped between all these structures, which is the likely cause of any warning on its trajectory's energy.", "known_errors": ["Against 15 barriers of small molecules on Ru, Rh, Ir and NiAl, derived from measurements (three are those of functionals that match molecular beams, one of them RPBE), the mean absolute error was 0.41 eV (46% of the mean size) in rev-vdW-DF2, 0.50 (55%) in r²SCAN+rVV10, 0.35 (39%) in optB88-vdW and 0.16 (18%) in RPBE. On average rev-vdW-DF2 put the 7 from the gas 0.56 eV (77%) too low, the 5 splittings on the surface 0.29 eV (31%) too low and the 3 recombinations 0.28 eV (22%) too high. In rev-vdW-DF2, 29 differences between them of over 0.2 eV (0.87 on average) were 58% off, and 86% had the right sign. So rev-vdW-DF2 missed our pass mark (0.2 eV and 25%, with differences under 50% off and 85% right in sign). RPBE met it. Trends between faces are barely tested. No measured case had a halogen, a precursor or a large ligand, or was on Mo or a silicide.", "A random 162 steps were searched again on PET-MAD alone, about three times as hard and from another seed. In rev-vdW-DF2 its top was over 0.1 eV lower (about 14% of a typical barrier) in 24, and that much higher in 11. Only 10 of the lower ones were converged saddles that lead to the products, and those were at most 0.5 eV lower.", "As a test of the program alone, VASP made r²SCAN+rVV10 single points on the same structures for 1099 steps of smaller fragments without spin. Its barriers differed from our DFT code's by a mean 0.004 eV (0.6% of their mean size), and by at most 0.03."], "outcome": "The top is a saddle that was converged on DFT's forces, with a negative curvature along its mode. DFT relaxations from its two sides gave the structures before and after it. Those could stop at 0.05 eV/Å, so either may be a shelf and no true minimum.", "top_above_the_reactants_eV": {"r²SCAN+rVV10": 0.46, "RPBE": 0.58}, "top_above_the_free_molecule_eV": {"r²SCAN+rVV10": -0.22, "optB88-vdW": -0.37, "RPBE": 0.73, "signs": "differ, but only by RPBE's"}, "reaction_energy_eV": {"rev-vdW-DF2": -1.8, "r²SCAN+rVV10": -1.63, "optB88-vdW": -1.78, "RPBE": -1.27, "range": "0.53 eV, 33% of their mean size (0.17 eV without RPBE)", "signs": "agree"}, "rates": {"about": "By transition-state theory, at kT/h over the highest in free energy of the top and the two sides, with no tunnelling, diffusion or count of equivalent paths. Where two fragments meet, a constant is per site, and is to be multiplied by both coverages. The adsorbate's atoms vibrate harmonically on a rigid slab, with imaginary modes and those under 50 cm⁻¹ raised to that, which understates the entropy of what is loosely bound.", "°C": [200, 300, 400], "forward": {"rev-vdW-DF2_zero_point_change_to_the_top_eV": -0.02, "rev-vdW-DF2_prefactor_over_the_top_at_300_°C_per_s": "1.9e+12", "log10_rate_constant_per_s": {"rev-vdW-DF2": [8.2, 8.9, 9.4], "r²SCAN+rVV10": [7.6, 8.4, 9.0], "optB88-vdW": [8.2, 8.9, 9.4], "RPBE": [6.2, 7.3, 8.0], "range": [2.0, 1.6, 1.4], "range_without_RPBE": [0.6, 0.5, 0.4]}}, "backward": {"rev-vdW-DF2_zero_point_change_to_the_top_eV": 0.02, "rev-vdW-DF2_prefactor_over_the_top_at_300_°C_per_s": "1.9e+12", "log10_rate_constant_per_s": {"rev-vdW-DF2": [-11.3, -7.2, -4.3], "r²SCAN+rVV10": [-10.1, -6.2, -3.5], "optB88-vdW": [-11.1, -7.0, -4.2], "RPBE": [-7.6, -4.2, -1.7], "range": [3.7, 3.0, 2.6], "range_without_RPBE": [1.2, 1.0, 0.8]}}, "from_the_gas": {"about": "Of an ideal gas that is trapped at every collision, and then either leaves or takes this step, on 15 sites a nm².", "collisions_per_site_and_s_at_10_Pa": [5500.0, 5000.0, 4600.0], "log10_chance_per_collision": {"rev-vdW-DF2": [-1.8, -2.2, -2.3], "r²SCAN+rVV10": [-2.4, -2.6, -2.7], "optB88-vdW": [-0.9, -1.4, -1.7], "RPBE": [-12.6, -11.0, -9.9], "range": [11.7, 9.6, 8.2], "range_without_RPBE": [1.5, 1.2, 1.0]}}}, "in_rev-vdW-DF2": {"apart": {"SiBrCl3*": "Br to 1 Ti", "Cl*": "Cl to 1 Ti", "SiBrCl2*": "Si to 1 Ti; Cl to 1 Ti; Br to 1 Ti"}, "along_the_path": {"before": {"eV_against_the_top_on_the_structures_mesh": -0.34, "parting_Si2–Cl3_Å": 2.09, "bonded": "Cl to 1 Ti"}, "top": {"eV_against_the_top_on_the_structures_mesh": 0.0, "parting_Si2–Cl3_Å": 2.12, "bonded": "Cl to 1 Ti (×2)"}, "after": {"eV_against_the_top_on_the_structures_mesh": -1.33, "parting_Si2–Cl3_Å": 3.45, "bonded": "Si to 1 Si; Cl to 1 Ti (×2)"}}, "at_the_top": {"bonds_to_the_slab_Å": {"Cl3–Ti(s)": [2.88], "Cl4–Ti(s)": [2.88]}, "own_bonds_Å": {"Cl1–Si2": 2.06, "Si2–Cl3": 2.12, "Si2–Cl4": 2.12, "Si2–Br5": 2.21}, "bader_charge_e": -0.2, "bader_charges_e": {"Cl1": -0.71, "Si2": 2.6, "Cl3": -0.73, "Cl4": -0.73, "Br5": -0.63}, "work_function_eV": {"clean": 4.59, "with_it": 4.49}, "d_band_centre_of_the_bonded_atoms_when_clean_eV": 0.99, "largest_move_of_a_slab_atom_Å": 0.14, "wavenumbers_cm-1": "89i 4 20 30 48 78 102 134 143 178 202 272 464 485 518", "structure_Å": "Cl1 0.00 0.00 5.02; Si2 -0.13 0.49 3.03; Cl3 -1.71 -0.79 2.44; Cl4 1.89 0.18 2.46; Br5 -0.74 2.62 2.94; Ti(s) -2.44 -0.42 -0.33; Ti(s) 2.45 0.69 -0.32"}}, "notes": ["SiBrCl3* is taken as it lands from the gas, with no full bond from its Si to the slab. A form with one may be much lower, and may be the one in which it lands on another face.", "In RPBE the reactant lies above the free molecule at this structure, so that method's rates here mean little."], "run_times": ["a search for a fragment's poses with the learned potential PET-MAD (69 atoms): 510 s on 16 vCPUs (Intel Xeon).", "a search for a step's saddles with the learned potential PET-MAD (69 atoms): 1,595 s on 16 vCPUs (AMD EPYC).", "rev-vdW-DF2 search for a saddle and its ends in our DFT code, with the learned potential PET-MAD choosing the steps, 2 runs (69 atoms): 276 to 6,329 s each on 16 vCPUs (AMD EPYC, Intel Xeon).", "rev-vdW-DF2 relaxation of a slab in our DFT code (64 atoms): 52 s on 16 vCPUs (Intel Xeon).", "rev-vdW-DF2 single point on a slab in our DFT code, with a search for lower electronic states, 3 runs (64 to 69 atoms): 33 to 312 s each on 16 vCPUs (AMD EPYC, Intel Xeon).", "r²SCAN+rVV10 single point on a slab in our DFT code, with a search for lower electronic states, 2 runs (64 to 69 atoms): 89 to 322 s each on 16 vCPUs (AMD EPYC, Intel Xeon).", "optB88-vdW single point on a slab in our DFT code, with a search for lower electronic states, 2 runs (64 to 69 atoms): 43 to 67 s each on 16 vCPUs (AMD EPYC, Intel Xeon).", "RPBE single point on a slab in our DFT code, with a search for lower electronic states, 2 runs (64 to 69 atoms): 25 to 33 s each on 16 vCPUs (AMD EPYC).", "searches for saddles and their ends with a learned potential, and not DFT (69 atoms): 18 s on one shared H100.", "rev-vdW-DF2 relaxation of a held top in our DFT code, with the learned potential PET-MAD choosing the steps (69 atoms): 57 s on 16 vCPUs (AMD EPYC).", "rev-vdW-DF2 force constants of an adsorbate by finite differences in our DFT code (69 atoms): 333 s on 16 vCPUs (AMD EPYC)."]}